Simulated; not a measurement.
{"formula": "Ba2B6O9(OH)4", "space_group": "P2_1", "property": "relaxed structure and ground state", "method": {"name": "LAK", "program": "VASP 6.6.1", "in_general": "The crystal is relaxed with density functional theory in VASP, a plane-wave PAW code, using LAK, a meta-GGA functional, with spin. DFT starts from a learned potential's guess (PET-MAD or PET-OMat) where that lies near the starting structure, and from the starting structure too where the guess goes far. A few collinear magnetic orders are tried wherever a moment survives, and the relaxation keeps the starting symmetry unless such an order lowers it. All this is at 0 K, for perfectly ordered crystals, without zero-point energy, spin–orbit coupling, a Hubbard U or long-range dispersion forces. VASP gives the energies, forces and stresses, and our own optimiser moves the atoms and the cell, with the stress corrected for the finite cutoff."}, "values": {"volume_Å3_per_atom": 10.08, "density_g_per_cm3": 3.63, "formation_energy_eV_per_atom": -2.418, "band_gap_eV": 5.83, "least_direct_gap_eV": 5.83, "magnetic_order": "none"}, "structure": {"cell": {"a": 6.863, "b": 8.755, "c": 8.531, "beta": 100.49}, "sites": [["Ba", "2a", 0.1945, 0, 0.2818], ["Ba", "2a", 0.2466, 0.1398, 0.7633], ["H", "2a", 0.181, 0.8022, 0.6041], ["H", "2a", 0.3212, 0.5485, 0.7382], ["H", "2a", 0.3801, 0.8404, 0.0066], ["H", "2a", 0.4458, 0.2705, 0.2112], ["B", "2a", 0.0727, 0.3566, 0.059], ["B", "2a", 0.0971, 0.3655, 0.3677], ["B", "2a", 0.1404, 0.6363, 0.0512], ["B", "2a", 0.3551, 0.5716, 0.4101], ["B", "2a", 0.3666, 0.464, 0.9631], ["B", "2a", 0.4583, 0.2955, 0.4525], ["O", "2a", 0.0091, 0.5179, 0.0358], ["O", "2a", 0.0395, 0.297, 0.2089], ["O", "2a", 0.064, 0.7767, 0.076], ["O", "2a", 0.0808, 0.8743, 0.5563], ["O", "2a", 0.1627, 0.5293, 0.3636], ["O", "2a", 0.2519, 0.2722, 0.4655], ["O", "2a", 0.2669, 0.4655, 0.7922], ["O", "2a", 0.2796, 0.3387, 0.0382], ["O", "2a", 0.3346, 0.6149, 0.0395], ["O", "2a", 0.4085, 0.7246, 0.4088], ["O", "2a", 0.4178, 0.9471, 0.0184], ["O", "2a", 0.4857, 0.7228, 0.69], ["O", "2a", 0.4971, 0.964, 0.5485]], "relaxed_in": "LAK", "starting_structure": "a measured one from the Crystallography Open Database", "before_relaxation": {"space_group": "P2_1", "cell": {"a": 6.828, "b": 8.706, "c": 8.441, "beta": 100.61}, "sites": [["Ba", "2a", 0.1963, 0, 0.2814], ["Ba", "2a", 0.2455, 0.1389, 0.7632], ["H", "2a", 0.159, 0.8218, 0.624], ["H", "2a", 0.297, 0.5288, 0.727], ["H", "2a", 0.3889, 0.854, 0.0228], ["H", "2a", 0.462, 0.2608, 0.221], ["B", "2a", 0.0717, 0.3537, 0.0576], ["B", "2a", 0.0959, 0.362, 0.3684], ["B", "2a", 0.1409, 0.6327, 0.0528], ["B", "2a", 0.3545, 0.5709, 0.4089], ["B", "2a", 0.3665, 0.4606, 0.962], ["B", "2a", 0.4591, 0.2935, 0.4518], ["O", "2a", 0.0081, 0.5165, 0.034], ["O", "2a", 0.0356, 0.294, 0.2084], ["O", "2a", 0.0648, 0.7745, 0.0808], ["O", "2a", 0.0788, 0.8725, 0.5539], ["O", "2a", 0.1614, 0.5272, 0.3617], ["O", "2a", 0.2514, 0.2695, 0.4657], ["O", "2a", 0.2666, 0.463, 0.7915], ["O", "2a", 0.2794, 0.3351, 0.0388], ["O", "2a", 0.3353, 0.6125, 0.0419], ["O", "2a", 0.4078, 0.7248, 0.4072], ["O", "2a", 0.4179, 0.9449, 0.0167], ["O", "2a", 0.4869, 0.7213, 0.6898], ["O", "2a", 0.4963, 0.963, 0.5476]]}}, "measured": ["Measured at an unlisted temperature: a = 6.828 Å, b = 8.706 Å, c = 8.441 Å and β = 100.61° (Wang et al., Inorganic Chemistry, 2012; COD 4328246). The relaxed volume is 2.2% larger. In the measured cell, the relaxed fractional coordinates put every atom but H within 0.04 Å of its measured place, and every H within 0.31 Å. A measured place of H is often rough, above all where it was found with X-rays, which hardly see H and put it too near the atom that it is bonded to."], "notes_on_the_results": {"notes": ["Relaxed Ba₂B₆O₉(OH)₄: space group P2_1, 50 atoms in the primitive cell, 10.08 Å³ per atom, 3.63 g/cm³", "Neighbours: Ba1 has 10 O at 2.67 to 3.13 Å [1 more O at 3.73 Å]. Ba2 has 11 O at 2.80 to 3.14 Å [1 more O at 3.62 Å]. H1 and H3 have 1 O at 0.97 Å, and face 1 O at 2.03 to 2.20 Å (O–H···O 155 to 166°). H2 and H4 have 1 O at 0.97 to 0.98 Å, and face 1 O at 1.80 to 1.99 Å (O–H···O 163 to 169°). B1, B2, B5 and B6 have 4 O at 1.44 to 1.52 Å. B3 and B4 have 3 O at 1.36 to 1.39 Å. O1, O3, O6, O10 and O13 have 2 B at 1.36 to 1.52 Å (119 to 123° apart) and 2 Ba at 2.67 to 3.14 Å. O2, O5, O8 and O9 have 2 B at 1.36 to 1.51 Å (112 to 128° apart) and 1 Ba at 2.84 to 3.06 Å. O4, O7 and O11 have 1 H at 0.97 Å, 1 B at 1.47 to 1.49 Å and 2 Ba at 2.82 to 3.13 Å. O12 has 1 H at 0.98 Å, 1 B at 1.48 Å and 1 Ba at 2.91 Å. The shortest Ba–B distance is 3.33 Å.", "DFT ends in this structure both from the starting structure and from a learned potential's guess.", "Formation energy: −2.418 eV per atom, from bcc Ba (space group Im-3m), H₂ molecules, α-rhombohedral B (space group R-3m) and O₂ molecules.", "Magnetism: no moments survive from a start with parallel spins.", "Band gap (LAK): 5.83 eV, direct, at Γ."]}, "run_times": {"this_calculation": ["The learned potential PET-MAD, first guess at the structure, which DFT may not use (50 atoms): 26 s on 4 vCPUs (AMD EPYC).", "VASP, LAK single point, 3 runs (50 atoms): from 4.3 min (12 k-points, spin-polarised, light settings) to 11 min (40 k-points) on 16 vCPUs, summing to 21 min.", "The learned potential PET-OMat, finite-difference Hessian to precondition DFT's relaxation, 2 runs (50 atoms): 24 to 25 s each on 4 vCPUs (Intel Xeon).", "VASP, LAK relaxation, 2 runs (50 atoms): 11 min (12 k-points, 6 steps) and 31 min (8 k-points, 14 steps) on 16 vCPUs.", "VASP, LAK single point with band energies (50 atoms, 24 k-points, bands at 85 k-points): 41 min on 16 vCPUs (AMD EPYC).", "Together these used 28 vCPU-hours."]}}